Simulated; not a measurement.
{"formula": "CuNiV4O12", "space_group": "C2", "property": "orbital make-up of the electronic states", "method": {"name": "r²SCAN+U (U = 3 eV on Cu, 2.4 eV on Ni and 1 eV on V), with Löwdin's projections of the states", "program": "our DFT code", "known_error": "In our tests on eleven compounds of Cr to Ni, VASP's U, which acts on other orbitals than our DFT code's, gave the d states 1 to 9 points more of the valence edge, in one made the lowest empty state another band's, and moved the d states' centre up by up to 0.4 eV and the anion's p down by up to 0.6 in the five where those were compared, while another choice of orbitals often changes a share by 10 to 60% of itself."}, "notes": ["Our DFT code projects the states on free atoms' orbitals, made orthogonal by Löwdin's method, and our own script averages over energy, so counts and shares are approximate.", "A shell's centre is the mean energy of the middle 80% of its filled states, over all its element's atoms, and its marks are the means around their 10% and 90% points. Its count includes its share of the bonds, so a formally empty shell has one too.", "What a shell has below the lowest energy that is counted, as in the 2s bands of N, O and F, is left out, so its count can be short.", "Energies are from the valence-band top, and states are counted down to −12 eV. A shell may have gaps between its marks, so its centre is a mean and needn't be a level. Weight in a distant band can pull a mark far out, and the centre too.", "The U lowers the filled states of the shell that it acts on and raises the empty ones, so these figures depend on its size.", "The shares of the highest filled and the lowest empty state are means over any states that are degenerate with them. Those within 0.3 eV can differ, since a flatter band nearby can outweigh that state.", "The rest of the states lies in shells that aren't named, such as most elements' outer s, or in no orbital, as between the atoms. Most metals' empty p shells aren't projected on, so their neighbours' counts and shares take in part of that weight.", "The remaining notes are on the crystal's structure and ground state.", "In our tests on ten oxides and oxychlorides of divalent Cu, the gap in r²SCAN with a U missed measured ones by 0.4 eV on average, and was from 1.0 too narrow to 0.4 too wide.", "r²SCAN+U can choose the wrong magnetic order, or give one to a crystal that really has none.", "Where Cu is beyond divalent, the gap and the moments can be false: r²SCAN with a U gave both to LaCuO₃, whose films are paramagnetic metals (Wang et al., arXiv:2504.07369, 2025)."], "caution": "The crystal's structure or ground state is in some doubt; see the notes after the results.", "values": {"filled_shells": {"Cu 3d": {"electrons_per_atom": 9.1, "centre_eV": -3.25, "lower_mark_eV": -5.2, "upper_mark_eV": -1.1}, "Ni 3d": {"electrons_per_atom": 8.1, "centre_eV": -2.3, "lower_mark_eV": -4.9, "upper_mark_eV": -0.4}, "V 3d": {"electrons_per_atom": 2.9, "centre_eV": -3.47, "lower_mark_eV": -4.8, "upper_mark_eV": -1.5}, "O 2p": {"electrons_per_atom": 4.8, "centre_eV": -2.57, "lower_mark_eV": -4.6, "upper_mark_eV": -0.6}}, "shares_within_0.3_eV_of_the_valence_band_top_percent": {"O 2p": 63, "Ni 3d": 24, "Cu 3d": 6, "V 3d": 5, "the rest": 3}, "shares_within_0.3_eV_of_the_conduction_band_bottom_percent": {"Cu 3d": 58, "V 3d": 21, "O 2p": 15, "the rest": 5}, "shares_of_the_highest_filled_state_percent": {"O 2p": 69, "Ni 3d": 22, "V 3d": 5, "the rest": 3}, "shares_of_the_lowest_empty_state_percent": {"Cu 3d": 62, "V 3d": 21, "O 2p": 9, "the rest": 7}, "other_spins_edge_below_the_valence_band_top_eV": 0.11, "other_spins_edge_above_the_conduction_band_bottom_eV": 0.87, "top_and_bottom_have_opposite_spins": true}, "structure": {"cell": {"a": 9.777, "b": 8.771, "c": 5.823, "beta": 109.46}, "sites": [["Cu", "2a", 0, -0.0022, 0], ["Ni", "2b", 0, 0.8359, 0.5], ["V", "4c", 0.1997, 0.5063, 0.4836], ["V", "4c", 0.2051, 0.3233, 0.9919], ["O", "4c", 0.1107, 0.8375, 0.8905], ["O", "4c", 0.1205, 0.0027, 0.4224], ["O", "4c", 0.1352, 0.4246, 0.1878], ["O", "4c", 0.1421, 0.4015, 0.6978], ["O", "4c", 0.1436, 0.6838, 0.4709], ["O", "4c", 0.148, 0.1453, 0.9825]], "relaxed_in": "r²SCAN+U (U = 3 eV on Cu, 2.4 eV on Ni and 1 eV on V)", "starting_structure": "a calculated one from the Materials Project"}, "ground_state": {"method": "r²SCAN+U", "program": "our DFT code", "energy_above_hull_meV_per_atom": 8, "magnetic_order": "ferromagnetic", "kind_of_order_is_decided_in_this_method": false}, "notes_on_the_results": {"notes": ["The remaining notes are on the crystal's structure and ground state.", "The magnetic order is undecided, since the lowest states are too close to rank with confidence.", "The electrons with a U may settle in several states, and this is the lowest that a search found in this cell."]}, "run_times": {"this_property": ["Our DFT code, r²SCAN+U single point with density of states (18 atoms, 80 k-points, 810-point k-mesh for the density of states, spin-polarised): 2.4 min on 16 vCPUs (AMD EPYC)."]}}